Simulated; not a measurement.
{"formula": "YMg3P3", "space_group": "P6_3/mmc", "property": "refractive index and optical absorption", "method": {"name": "r²SCAN by independent particles, moved to HSE06's gap, without excitons, local fields, phonons or spin–orbit coupling", "program": "dft", "known_error": "In our tests on 54 crystals with direct gaps over 1.2 eV, it missed the refractive index measured below the gap by 3% on average, while Abbe numbers were about a quarter too high, and absorption near the edge was often only half the measured."}, "notes": ["The onsets share the error of HSE06's gap. In our tests on 150 semiconductors to which it gave 1 to 4 eV, HSE06 missed the measured gap by 0.3 eV on average, and was up to about 1 eV too narrow in ionic ones.", "The remaining notes are on the crystal's structure and ground state.", "The gap in r²SCAN is typically 20 to 30% too narrow, by our tests."], "values": {"refractive_index_at_long_wavelengths": 2.8, "electronic_permittivity": 7.81, "refractive_index_at_589_nm": 3.2, "refractive_index_at_589_nm_by_polarisation": {"across c": 3.21, "along c": 3.18}, "birefringence_at_long_wavelengths": 0.017, "birefringence_at_589_nm": 0.027, "abbe_number": null, "onset_of_direct_absorption_at_1_per_μm_eV": 2.46, "onset_above_band_gap_eV": 1.01, "onset_of_direct_absorption_at_10_per_μm_eV": 2.61, "direct_absorption_at_589_nm_per_μm": 0, "efficiency_of_an_ideal_solar_cell_0.5_μm_thick_by_direct_absorption_percent": 7.7}, "structure": {"cell": {"a": 4.167, "c": 20.64}, "sites": [["Y", "2a", 0, 0, 0], ["Mg", "2c", "1/3", "2/3", 0.25], ["Mg", "4f", "1/3", "2/3", 0.6296], ["P", "2d", "1/3", "2/3", 0.75], ["P", "4f", "1/3", "2/3", 0.0785]], "relaxed_in": "r²SCAN", "starting_structure": "a guess, made by putting other elements into another crystal's structure, and relaxing or resizing it with learned potentials"}, "ground_state": {"method": "r²SCAN", "program": "dft", "energy_above_hull_meV_per_atom": 52, "magnetic_order": "none"}, "notes_on_the_results": {"notes": ["Every transition is moved up by 0.42 eV, which makes the least direct gap 2.28 eV, as in HSE06. The band gap in HSE06 is 1.45 eV, and without phonons nothing is absorbed between the two.", "The transition across r²SCAN's least direct gap, at M, is weak: its Kane energy 2|p|²/m is 0.05 eV, as a mean over polarisations (0.07 across c and 0.00 along c). The first transition at that point whose mean Kane energy is 1 eV or more lies 0.72 eV higher.", "The polarisations' onsets lie close together: their spread, from where one reaches 1 per μm to where all do, is 0.03 eV.", "Up to 9 eV, the mean ε₂, smoothed by 0.1 eV, has peaks of 13 at 3.2 eV and 13 at 5.2 eV.", "The mean index rises by 0.6378 from 656 to 486 nm, for an Abbe number of 3.5, which doesn't count, since the crystal absorbs at or near those wavelengths.", "Sunlight (AM1.5G) offers 30.9 mA/cm² above the band gap of 1.45 eV, of which a film 500 nm thick on a mirror, with no reflection at its front, absorbs 7.5 by direct transitions. With only the radiative loss of a perfect absorber with that gap, a film's efficiency would be 7.7%. With so indirect a gap a real film also absorbs with a phonon's help, as silicon does, and could be far more efficient."]}, "run_times": {"this_property": ["HSE06 single point with band energies (14 atoms, 98 k-points, bands at 3 k-points): 28 s on 16 vCPUs (AMD EPYC).", "r²SCAN single point with independent-particle optics (14 atoms, 98 k-points, 125 bands, k·p interpolation between the k-points): 57 s on 4 vCPUs (AMD EPYC).", "r²SCAN single point with independent-particle optics (14 atoms, 98 k-points, 1 k-point for the optics, 34 empty bands): 15 s on 4 vCPUs (AMD EPYC).", "Together these used 12 vCPU-minutes."]}}